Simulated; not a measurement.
{"formula": "CeFe2Br8", "space_group": "C2/m", "property": "effective masses", "method": {"name": "r²SCAN+U+rVV10 without spin–orbit coupling or phonons, as the bare bands' conductivity masses, averaged over each edge's carriers at 300 K", "program": "The DFT code and BoltzTraP2 26.3.1"}, "notes": ["A carrier's mass is the harmonic mean over directions.", "The distance to the next band is the least at one k-point, among the states within 0.1 eV of the edge.", "The moments are held in their order, which a real crystal may have lost at 300 K. Another order, even of nearly the same energy, can halve or double a heavy mass.", "Values are capped at 50 mₑ. A heavier mass is only rough, and the interpolation's noise can make it far too light.", "These masses can depend strongly on the U, and with the same U two codes differed by a quarter in one of our tests. Real carriers in such a crystal may hop as small polarons, which are left out.", "The remaining notes are on the crystal's structure and ground state.", "r²SCAN leaves the 4f electron of trivalent Ce at the Fermi level, which can make an insulator a metal. A partly filled 4f shell has several states in r²SCAN, and a calculation can end in one that is up to 0.1 eV per atom above the lowest.", "Beside the open 4f shell of trivalent Ce, Eu or Yb, the gap in r²SCAN+U+rVV10 usually opens at the 4f levels, and was 4 to 8 times too narrow in our tests on five oxides.", "r²SCAN+U+rVV10 can choose the wrong magnetic order, or give one to a crystal that really has none."], "caution": "Some of these results are doubtful; see the notes after them.", "values": {"electron_mass_mₑ": "over 50", "electron_masses_by_direction_mₑ": {"at 17° from [10−1]": "over 50", "along b": "over 50", "at 22° from [101]": "over 50"}, "electron_density_of_states_mass_mₑ": 17, "effective_density_of_conduction_states_at_300_K_per_cm3": 1.8e+21, "distance_to_the_next_conduction_band_of_its_spin_eV": 0.14, "hole_mass_mₑ": 20, "hole_masses_by_direction_mₑ": {"at 25° from c": 10, "along b": 31, "along [101]": 44}, "hole_density_of_states_mass_mₑ": 13, "effective_density_of_valence_states_at_300_K_per_cm3": 1.2e+21, "distance_to_the_next_valence_band_of_its_spin_eV": 0.0}, "structure": {"cell": {"a": 13.714, "b": 7.885, "c": 6.492, "beta": 91.27}, "sites": [["Ce", "2a", 0, 0, 0], ["Fe", "4i", 0.1812, 0, 0.6243], ["Br", "4i", 0.1748, 0, 0.2419], ["Br", "4i", 0.342, 0, 0.745], ["Br", "8j", 0.0834, 0.2451, 0.7443]], "relaxed_in": "r²SCAN+U+rVV10 (U = 2.5 eV on Fe)", "starting_structure": "a calculated one from the Alexandria database"}, "ground_state": {"method": "r²SCAN+U+rVV10", "program": "dft", "energy_above_hull_meV_per_atom": 106, "magnetic_order": "antiferromagnetic"}, "notes_on_the_results": {"notes": ["Electrons: 240 mₑ at 17° from [10−1], 540 along b and 930 at 22° from [101], with a harmonic mean of 430. Their density-of-states mass, with all bands and valleys, is 17.5 mₑ. At the edge's own wavevector, the next band of its spin lies 0.15 eV higher. Among the states within 0.1 eV of the edge, that vertical distance falls to about 0.14 eV.", "The conduction band may be cerium's 4f, which r²SCAN misplaces.", "The magnetic cell is twice as large as the crystal's primitive cell. That folds the bands, so the next band can be the same one, brought from another wavevector.", "The remaining notes are on the crystal's structure and ground state.", "The crystal's relaxation moved far from the starting structure."], "on_the_method": {"known_error": "We have no test on magnets or on bands as narrow as its electrons' and holes', whose masses depend strongly on the functional and the U, and whose real carriers often hop as small polarons."}}, "run_times": {"this_property": ["r²SCAN+U+rVV10 single point with band energies, 5 runs (22 atoms, 72 k-points, spin-polarised): from 96 s (bands at 32 k-points) to 7.5 min (bands at 320 k-points) on 16 vCPUs (Intel Xeon), summing to 24 min.", "BoltzTraP2, band interpolation and Boltzmann transport (22 atoms, 38 bands, 156 irreducible k-points): 5 s on 4 vCPUs (AMD EPYC).", "Together these used 6.4 vCPU-hours."]}}